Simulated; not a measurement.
{"formula": "Fe2GaCl8", "space_group": "Cm", "property": "orbital make-up of the electronic states", "method": {"name": "r²SCAN+U+rVV10 (U = 2.5 eV on Fe), with Löwdin's projections of the states", "program": "our DFT code", "known_error": "In our tests on eleven compounds of Cr to Ni, VASP's U, which acts on other orbitals than our DFT code's, gave the d states 1 to 9 points more of the valence edge, in one made the lowest empty state another band's, and moved the d states' centre up by up to 0.4 eV and the anion's p down by up to 0.6 in the five where those were compared, while another choice of orbitals often changes a share by 10 to 60% of itself."}, "notes": ["Our DFT code projects the states on free atoms' orbitals, made orthogonal by Löwdin's method, and our own script averages over energy, so counts and shares are approximate.", "A shell's centre is the mean energy of the middle 80% of its filled states, over all its element's atoms, and its marks are the means around their 10% and 90% points. Its count includes its share of the bonds, so a formally empty shell has one too.", "Energies are from the valence-band top, and states are counted down to −12 eV, or −17 for Ga 4s, Ga 4p and Cl 3p. A shell may have gaps between its marks, so its centre is a mean and needn't be a level. Weight in a distant band can pull a mark far out, and the centre too.", "The U lowers the filled states of the shell that it acts on and raises the empty ones, so these figures depend on its size.", "The shares of the highest filled and the lowest empty state are means over any states that are degenerate with them. Those within 0.3 eV can differ, since a flatter band nearby can outweigh that state.", "The rest of the states lies in shells that aren't named, such as most elements' outer s, or in no orbital, as between the atoms. Most metals' empty p shells aren't projected on, so their neighbours' counts and shares take in part of that weight.", "The remaining notes are on the crystal's structure and ground state.", "In our tests on five chlorides and bromides, the gap in r²SCAN with a U was up to 1.5 eV too narrow.", "r²SCAN+U+rVV10 can choose the wrong magnetic order, or give one to a crystal that really has none.", "With a U, an order of the d orbitals can distort a crystal far more than it really does."], "caution": "The crystal's structure or ground state is in some doubt; see the notes after the results.", "values": {"filled_shells": {"Fe 3d": {"electrons_per_atom": 6.0, "centre_eV": -5.0, "lower_mark_eV": -7.5, "upper_mark_eV": -1.1}, "Ga 4s": {"electrons_per_atom": 0.9, "centre_eV": -8.56, "lower_mark_eV": -16.3, "upper_mark_eV": -5.6}, "Ga 4p": {"electrons_per_atom": 1.5, "centre_eV": null, "lower_mark_eV": null, "upper_mark_eV": -3.6}, "Cl 3p": {"electrons_per_atom": 5.4, "centre_eV": -2.82, "lower_mark_eV": -5.0, "upper_mark_eV": -1.3}}, "shares_within_0.3_eV_of_the_valence_band_top_percent": {"Fe 3d": 83, "Cl 3p": 12, "Ga 4s": 1, "the rest": 3}, "shares_within_0.3_eV_of_the_conduction_band_bottom_percent": {"Fe 3d": 81, "Cl 3p": 16, "Ga 4s": 1, "the rest": 2}, "shares_of_the_highest_filled_state_percent": {"Fe 3d": 83, "Cl 3p": 13, "Ga 4s": 1, "the rest": 2}, "shares_of_the_lowest_empty_state_percent": {"Fe 3d": 86, "Cl 3p": 7, "Ga 4s": 3, "Ga 4p": 1, "the rest": 3}, "other_spins_edge_below_the_valence_band_top_eV": 0.52, "other_spins_edge_above_the_conduction_band_bottom_eV": 1.77, "top_and_bottom_have_opposite_spins": false}, "structure": {"cell": {"a": 13.253, "b": 7.015, "c": 6.003, "beta": 90.85}, "sites": [["Fe", "2a", 0, 0, 0], ["Fe", "2a", 0.3328, 0, 0.8359], ["Ga", "2a", 0.1611, 0, 0.4141], ["Cl", "2a", 0.012, 0, 0.6153], ["Cl", "2a", 0.3327, 0, 0.2044], ["Cl", "2a", 0.4871, 0, 0.7333], ["Cl", "2a", 0.8411, 0, 0.0962], ["Cl", "4b", 0.1037, 0.2341, 0.1785], ["Cl", "4b", 0.2431, 0.2316, 0.6531]], "relaxed_in": "r²SCAN+U+rVV10 (U = 2.5 eV on Fe)", "starting_structure": "a calculated one from the Alexandria database"}, "ground_state": {"method": "r²SCAN+U+rVV10", "program": "our DFT code", "energy_above_hull_meV_per_atom": 118, "magnetic_order": "ferromagnetic", "kind_of_order_is_decided_in_this_method": false}, "notes_on_the_results": {"notes": ["Part of Ga 4p lies far down, among the s bands, which pull its lower mark down to −15.7 eV, and can pull its centre too, which comes out at −9.11 eV, so neither is given as a value.", "The remaining notes are on the crystal's structure and ground state.", "The crystal's relaxation moved far from the starting structure.", "The crystal's relaxation began in space group C2/m with 11 atoms in the primitive cell, and didn't keep that symmetry.", "The magnetic order is undecided, since an order that lay near or below parallel spins in rougher runs has no final run on this structure.", "The electrons with a U may settle in several states, and this is the lowest that a search found in this cell."]}, "run_times": {"this_property": ["Our DFT code, r²SCAN+U+rVV10 single point with density of states (11 atoms, 5×5×5 k-mesh, 9×9×9 k-mesh for the density of states, spin-polarised): 2.0 min on 16 vCPUs (AMD EPYC)."]}}